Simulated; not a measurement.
{"formula": "Ba6Mg11F34", "space_group": "P-1", "property": "Bader charges", "method": {"name": "r²SCAN, with Bader's analysis of the density", "program": "our DFT code", "known_error": "In our tests on over 100 crystals, our DFT code's and VASP's mean charges of an element differed by 0.01 e in the median, and by about 0.3 e at most, in perchlorates, where our DFT code's match a calculation with all the electrons."}, "notes": ["A Bader charge is not an oxidation state: in a salt it's usually smaller, and in an alloy it also counts how the atoms share the space.", "Our own script averages the atoms' charges, and gives any maximum of the density on a bond between two like atoms of a non-metal or metalloid to those atoms.", "The remaining notes are on the crystal's structure and ground state.", "The gap of a halide in r²SCAN is typically 25 to 35% too narrow, by our tests."], "structure": {"cell": {"a": 7.495, "b": 9.895, "c": 10.016, "alpha": 81.48, "beta": 72.27, "gamma": 71.82}, "sites": [["Ba", "2i", 0.212, 0.6358, 0.8444], ["Ba", "2i", 0.3257, 0.3454, 0.5314], ["Ba", "2i", 0.3615, 0.0959, 0.2305], ["Mg", "1a", 0, 0, 0], ["Mg", "2i", 0.1071, 0.7504, 0.5103], ["Mg", "2i", 0.1836, 0.4877, 0.2076], ["Mg", "2i", 0.1905, 0.0043, 0.6848], ["Mg", "2i", 0.2696, 0.2549, 0.8918], ["Mg", "2i", 0.3036, 0.7525, 0.1997], ["F", "2i", 0.0512, 0.371, 0.3601], ["F", "2i", 0.0554, 0.8641, 0.6704], ["F", "2i", 0.0603, 0.8926, 0.174], ["F", "2i", 0.0729, 0.4016, 0.8172], ["F", "2i", 0.1164, 0.1445, 0.0257], ["F", "2i", 0.1424, 0.1367, 0.5258], ["F", "2i", 0.156, 0.6266, 0.3492], ["F", "2i", 0.1999, 0.3719, 0.0569], ["F", "2i", 0.2401, 0.8968, 0.8666], ["F", "2i", 0.2648, 0.8539, 0.3647], ["F", "2i", 0.3072, 0.62, 0.0754], ["F", "2i", 0.3209, 0.1349, 0.7346], ["F", "2i", 0.3283, 0.6127, 0.5662], ["F", "2i", 0.42, 0.3602, 0.245], ["F", "2i", 0.4429, 0.3681, 0.7693], ["F", "2i", 0.4443, 0.882, 0.5967], ["F", "2i", 0.4785, 0.8619, 0.0719]], "relaxed_in": "r²SCAN", "starting_structure": "a measured one from the Crystallography Open Database"}, "values": {"mean_charges_e": {"Ba": 1.75, "Mg": 1.79, "F": -0.89}, "mean_basin_volumes_Å3": {"Ba": 23.1, "Mg": 4.4, "F": 14.2}}, "ground_state": {"method": "r²SCAN", "program": "our DFT code", "energy_above_hull_meV_per_atom": 2, "magnetic_order": "none"}, "run_times": {"this_property": ["Our DFT code, r²SCAN single point with Bader charges (51 atoms, 75 k-points): 45 s on 16 vCPUs (AMD EPYC)."]}}